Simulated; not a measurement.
{"formula": "Y2AgNpO8", "space_group": "C2/m", "property": "spin–orbit splittings at the band edges", "method": {"name": "r²SCAN with spin–orbit coupling", "program": "dft", "known_error": "In our tests on 11 semiconductors with no atom heavier than tellurium, r²SCAN's split-off energies were typically 5% under the measured ones (in Carrier and Wei, arXiv:cond-mat/0403409), while its gaps are usually too narrow, and its spin splittings have had only one test against measurement (Sakano et al., arXiv:1205.3005)."}, "notes": ["The bands, and so the gap, were made self-consistent with spin–orbit coupling, with no atom moved.", "The crystal has an inversion, which with time reversal keeps every level twofold, so no band's spins are split.", "Coordinates of k are in the reciprocal axes of the conventional cell.", "The remaining notes are on the crystal's structure and ground state.", "Where empty 5f levels set the gap, that in r²SCAN can be far narrower than a hybrid functional's, and we haven't tested it against measurement.", "With spin–orbit coupling a gap in r²SCAN is usually too narrow, so it needn't be nearer the real one than the gap without."], "caution": "Some of these results are doubtful; see the notes after them.", "structure": {"cell": {"a": 7.295, "b": 6.758, "c": 7.069, "beta": 97.31}, "sites": [["Ag", "2a", 0, 0, 0], ["Y", "4i", 0.4641, 0, 0.2348], ["Np", "2c", 0, 0, 0.5], ["O", "4g", 0, 0.2958, 0], ["O", "4h", 0, 0.2944, 0.5], ["O", "4i", 0.1596, 0, 0.2525], ["O", "4i", 0.2119, 0, 0.6767]], "relaxed_in": "r²SCAN", "starting_structure": "a calculated one from the Alexandria database"}, "values": {"r²SCAN_gap_without_the_coupling_eV": 0.99, "r²SCAN_gap_with_the_coupling_eV": 0.85, "valence_top_at": "zone-boundary point k = (1, 0, 0)", "conduction_bottom_at": "zone-boundary point k = (1, 0, −0.5)", "valence_spin_splitting_meV": 0, "valence_spin_splitting_coefficient_α_eV_Å": 0, "conduction_spin_splitting_meV": 0, "conduction_spin_splitting_coefficient_α_eV_Å": 0}, "ground_state": {"method": "r²SCAN", "program": "dft", "energy_above_hull_meV_per_atom": 80, "magnetic_order": "none"}, "notes_on_the_results": {"notes": ["Without the coupling, neither edge is a threefold level that lies clear of the other bands, so no split-off energy is given."]}, "run_times": {"this_property": ["r²SCAN+SOC single point with band energies (12 atoms, 96 k-points, with a search for the band edges over many further k-points): 2.0 min on 16 vCPUs (Intel Xeon)."]}}